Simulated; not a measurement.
{"material": "amorphous SiO₂/largely crystalline HfO₂ with an oxide layer of 75% Sr and 25% Ta", "family": "dipole layers between amorphous silica and largely crystalline hafnia", "design": {"dopant": "Sr", "codopant": "Ta", "share": 25}, "added_cations_1e14_per_cm2": {"Sr": 5.44, "Ta": 1.81}, "method": "Learned potentials made this structure. NEP89 quenched the two films, and PET-MAD relaxed them, and then, with every mass set to 25 u, melted the middle of the stack at 5000 K, held it at 3200 K for 4.5 ps, cooled it to 1400 K in 9 ps and then to 100 K, and relaxed it. r²SCAN at 500 eV (PAW, Γ point, dipole correction) then relaxed it for up to 12 steps, towards 0.12 eV/Å. Atoms tagged 0 stayed where the potentials put them, and those tagged 2 moved as one body. The undoped stacks' and crystalline oxides' values were calculated beforehand in the DFT code, with the same PAW files. A threshold shift is the vacuum step of a blank, which is the same stack with a layer of HfO₂, less this stack's.", "check_against_measurements": "This method missed its check: for six elements, differences between mean shifts were 0.32 V off, where 0.25 was allowed and predicting no change gives 0.44. That supports a large change's direction, and not its size. The other quantities are unchecked. Measured with Sr alone, in other stacks: the most negative of five caps of unknown dose (Kirsch et al., Applied Physics Letters, 2008), whose shifts were 0.25 to 0.6 V in size (Sivasubramani et al., VLSI Symposium 2007).", "limits": "There is no silicon channel, gate metal or fixed charge, and the layer was put at the interface by hand. The potentials have no explicit long-range electrostatics. PET-MAD's energies favour large dipoles more than r²SCAN's do, so it probably exaggerates differences between layers. The slab's free faces can set its gap. The melt's height is fixed by an assumed volume for each oxide, which the added thickness mostly repeats.", "note": "This is one small glass. Its step scatters from glass to glass by 0.6 to 1.2 V, depending on the layer, so only the mean of many is a prediction. A state's shares are as the DFT code divides it among the atoms, and another division would give other shares.", "zero_of_the_shifts": "The blank only adds HfO₂ to HfO₂, which should shift nothing, yet its vacuum step lies 0.26 ± 0.05 V from that of the stack with no layer, for an unknown cause. So the zero of these shifts is unsure by about that much, and those from the blank were mostly more negative than the measured ones.", "threshold_shift_of_all_cells_V": {"mean": -0.908, "standard_error": 0.078, "cells": 128, "mean_from_the_stack_with_no_layer": -0.643}, "r2SCAN": {"vacuum_step_hafnia_less_silica_eV": -1.179, "slab_gap_eV": 4.374, "highest_filled_state_shares": {"O": 0.94, "Si": 0.02, "Hf": 0.02, "Sr": 0.02, "Ta": 0.0}, "lowest_empty_state_shares": {"O": 0.47, "Si": 0.01, "Hf": 0.42, "Sr": 0.07, "Ta": 0.02}, "threshold_shift_V": -0.282, "largest_force_left_eV_per_angstrom": 0.05, "dopants": {"Sr": {"effective_coordination_number": 4.83, "oxygen_bond_angstrom": 2.498, "share_of_its_oxygens_on_Si": 0.36, "share_of_its_oxygens_on_Hf": 0.45}, "Ta": {"effective_coordination_number": 4.88, "oxygen_bond_angstrom": 1.925, "share_of_its_oxygens_on_Si": 0.0, "share_of_its_oxygens_on_Hf": 0.64}}, "Si_O_Si_bridges": 46, "oxygens_on_one_Si": 4, "O_O_bonds": 0}, "structure_from_the_learned_potentials": {"cell_angstrom": [10.5, 10.5, 29.0], "elements": "O Si O O O O O O O O O O O Si Si Si O O Si Si O O O O Si Si O Si Si O Si O Si O O O O Si O Si Si O O O Si O O O O O Si O O O O O O O Si O Si O Si O O Si Si Si Si O O O Hf O O Hf Hf O O O O O O O O O O O O Hf O O O Hf O Hf O O O O O O Hf O Hf O O Hf Hf Hf O O Hf O O O Hf Hf O O O O Hf O Hf Hf O Hf O Hf O Hf O O Hf Hf O O O Hf O O O Hf Sr O Ta O Sr O Sr O O Ta O O O O Sr O Sr O Sr", "tags": "0110011100010000110011011111000110010011100000101001011000011110001100111112112222211121222111121121222111221121222211221121212211222112221112121111111111111111111", "positions_angstrom": [[9.02, 7.674, 5.984], [8.94, 8.931, 11.886], [3.167, 7.56, 10.704], [6.569, 7.898, 8.594], [5.704, 0.952, 7.636], [3.323, 8.622, 13.203], [6.89, 6.499, 12.823], [2.585, 1.546, 9.852], [7.184, 9.766, 6.046], [5.627, 4.313, 5.418], [6.888, 3.154, 7.303], [9.106, 2.926, 12.136], [9.786, 10.264, 5.944], [10.114, 6.482, 6.322], [3.222, 9.884, 6.264], [6.782, 3.162, 5.674], [9.894, 10.168, 11.884], [1.724, 6.797, 12.877], [4.653, 4.762, 6.684], [9.652, 3.538, 5.958], [5.722, 6.096, 10.327], [0.661, 7.161, 10.483], [3.261, 10.345, 7.816], [5.711, 2.693, 9.699], [5.835, 5.763, 11.928], [1.927, 7.832, 9.676], [1.794, 9.451, 9.631], [0.314, 6.722, 12.019], [9.175, 4.836, 8.58], [6.327, 1.685, 5.184], [5.993, 0.391, 6.112], [6.902, 10.176, 9.983], [3.782, 10.191, 12.92], [0.166, 2.249, 5.817], [3.303, 5.57, 6.259], [10.426, 5.183, 12.238], [5.41, 5.811, 7.65], [2.508, 6.942, 6.676], [4.896, 9.974, 11.744], [5.515, 2.767, 11.295], [7.674, 8.904, 9.263], [2.224, 7.022, 8.269], [3.272, 8.268, 6.184], [9.987, 6.098, 7.914], [8.67, 9.215, 6.474], [1.891, 0.118, 5.643], [8.484, 8.223, 10.478], [4.352, 3.371, 7.52], [6.364, 1.512, 11.954], [10.084, 5.055, 5.512], [0.534, 0.724, 6.346], [9.913, 4.264, 9.906], [1.067, 7.062, 5.965], [2.508, 0.626, 12.387], [5.986, 4.118, 12.01], [8.748, 9.251, 8.096], [8.274, 3.358, 5.103], [9.363, 3.619, 7.542], [5.638, 2.512, 8.109], [3.937, 2.656, 11.725], [6.449, 10.414, 11.526], [4.338, 6.19, 12.551], [10.204, 3.778, 11.432], [4.597, 10.316, 5.544], [0.81, 0.624, 7.976], [6.348, 6.304, 8.849], [2.494, 1.968, 11.415], [3.173, 7.252, 12.28], [2.168, 0.381, 8.866], [7.698, 5.417, 8.844], [7.43, 9.515, 12.501], [1.19, 2.904, 11.634], [0.379, 7.584, 18.302], [2.186, 6.467, 18.265], [7.388, 8.976, 20.074], [2.068, 0.868, 23.465], [2.025, 10.441, 19.638], [9.121, 6.484, 18.127], [3.817, 7.267, 23.896], [3.817, 10.074, 23.837], [7.316, 10.076, 23.845], [7.319, 2.018, 23.895], [3.818, 4.825, 23.842], [7.352, 1.001, 20.067], [7.31, 3.755, 20.302], [3.788, 6.318, 20.298], [9.057, 4.872, 21.889], [0.309, 6.262, 19.932], [9.066, 7.593, 22.081], [9.066, 0.871, 23.467], [5.566, 10.12, 21.883], [0.246, 1.026, 19.663], [7.197, 6.28, 19.676], [5.589, 10.319, 19.702], [0.334, 9.006, 20.167], [2.068, 6.119, 23.469], [8.795, 1.114, 17.903], [5.488, 8.771, 18.304], [9.056, 10.12, 21.883], [10.309, 10.199, 15.503], [7.315, 4.827, 23.85], [5.566, 4.871, 21.888], [5.568, 0.87, 23.469], [4.133, 3.447, 16.466], [5.522, 5.151, 19.844], [3.791, 9.03, 20.267], [3.817, 2.015, 23.895], [0.318, 3.456, 22.369], [0.441, 2.67, 18.216], [2.048, 5.14, 19.843], [2.065, 4.867, 21.887], [7.945, 1.069, 15.15], [3.819, 8.705, 22.366], [2.068, 2.341, 22.077], [5.568, 7.592, 22.084], [2.065, 10.116, 21.882], [3.758, 7.683, 18.773], [9.031, 5.159, 19.755], [0.315, 10.075, 23.835], [0.318, 7.267, 23.895], [3.838, 0.964, 19.84], [0.275, 3.374, 16.374], [0.318, 8.704, 22.365], [2.149, 9.012, 18.129], [7.317, 3.461, 22.372], [9.115, 10.288, 19.77], [7.319, 7.269, 23.897], [3.818, 3.456, 22.369], [0.312, 3.75, 20.136], [7.313, 2.456, 18.701], [0.319, 2.016, 23.894], [9.066, 6.121, 23.472], [5.57, 2.343, 22.083], [5.659, 1.284, 18.109], [7.419, 7.757, 18.113], [5.568, 6.12, 23.473], [9.068, 2.344, 22.081], [0.316, 4.825, 23.84], [2.135, 1.36, 18.02], [3.844, 2.507, 18.387], [3.871, 3.697, 20.142], [2.067, 7.59, 22.079], [2.127, 3.85, 18.292], [7.317, 8.71, 22.369], [1.775, 8.928, 15.425], [9.683, 7.682, 12.688], [5.46, 5.013, 16.503], [4.302, 0.152, 14.34], [8.954, 5.064, 16.018], [6.775, 4.027, 15.598], [5.748, 2.022, 14.815], [6.916, 6.452, 16.605], [9.225, 9.053, 18.098], [8.691, 10.411, 16.354], [0.582, 7.123, 16.352], [4.901, 6.12, 18.113], [5.812, 3.834, 18.288], [8.93, 3.731, 18.295], [6.064, 7.836, 14.549], [7.448, 9.002, 16.292], [9.94, 1.295, 13.5], [4.357, 6.071, 15.447], [2.108, 5.033, 16.096]]}, "structure_after_r2SCAN": {"cell_angstrom": [10.5, 10.5, 29.0], "elements": "O Si O O O O O O O O O O O Si Si Si O O Si Si O O O O Si Si O Si Si O Si O Si O O O O Si O Si Si O O O Si O O O O O Si O O O O O O O Si O Si O Si O O Si Si Si Si O O O Hf O O Hf Hf O O O O O O O O O O O O Hf O O O Hf O Hf O O O O O O Hf O Hf O O Hf Hf Hf O O Hf O O O Hf Hf O O O O Hf O Hf Hf O Hf O Hf O Hf O O Hf Hf O O O Hf O O O Hf Sr O Ta O Sr O Sr O O Ta O O O O Sr O Sr O Sr", "tags": "0110011100010000110011011111000110010011100000101001011000011110001100111112112222211121222111121121222111221121222211221121212211222112221112121111111111111111111", "positions_angstrom": [[9.02, 7.674, 5.984], [8.946, 8.948, 11.841], [3.201, 7.575, 10.641], [6.569, 7.898, 8.594], [5.704, 0.952, 7.636], [3.526, 8.633, 13.075], [6.838, 6.605, 12.714], [2.619, 1.561, 9.821], [7.184, 9.766, 6.046], [5.627, 4.313, 5.418], [6.888, 3.154, 7.303], [9.176, 2.988, 12.144], [9.786, 10.264, 5.944], [10.114, 6.482, 6.322], [3.222, 9.884, 6.264], [6.782, 3.162, 5.674], [9.911, 10.172, 11.792], [1.759, 6.935, 12.853], [4.653, 4.762, 6.684], [9.652, 3.538, 5.958], [5.676, 6.069, 10.286], [0.674, 7.193, 10.467], [3.261, 10.345, 7.816], [5.744, 2.711, 9.688], [5.811, 5.772, 11.886], [1.938, 7.851, 9.656], [1.795, 9.467, 9.638], [0.348, 6.784, 12.008], [9.175, 4.836, 8.58], [6.327, 1.685, 5.184], [5.993, 0.391, 6.112], [6.989, 10.233, 9.917], [3.908, 10.222, 12.786], [0.166, 2.249, 5.817], [3.303, 5.57, 6.259], [10.534, 5.225, 12.243], [5.41, 5.811, 7.65], [2.508, 6.942, 6.676], [4.932, 10.082, 11.533], [5.578, 2.805, 11.28], [7.682, 8.899, 9.249], [2.224, 7.022, 8.269], [3.272, 8.268, 6.184], [9.987, 6.098, 7.914], [8.67, 9.215, 6.474], [1.891, 0.118, 5.643], [8.473, 8.201, 10.461], [4.352, 3.371, 7.52], [6.44, 1.555, 11.921], [10.084, 5.055, 5.512], [0.534, 0.724, 6.346], [9.949, 4.311, 9.903], [1.067, 7.062, 5.965], [2.585, 0.654, 12.351], [6.06, 4.144, 11.997], [8.748, 9.251, 8.096], [8.274, 3.358, 5.103], [9.363, 3.619, 7.542], [5.638, 2.512, 8.109], [3.996, 2.697, 11.692], [6.511, 10.476, 11.442], [4.266, 6.072, 12.446], [10.259, 3.834, 11.421], [4.597, 10.316, 5.544], [0.81, 0.624, 7.976], [6.348, 6.304, 8.849], [2.567, 2.006, 11.376], [3.225, 7.257, 12.208], [2.168, 0.381, 8.866], [7.698, 5.417, 8.844], [7.436, 9.547, 12.439], [1.26, 2.937, 11.611], [0.683, 7.656, 17.98], [2.5, 6.555, 17.923], [7.705, 9.072, 19.699], [2.39, 0.979, 23.094], [2.349, 10.534, 19.28], [9.424, 6.568, 17.777], [4.139, 7.378, 23.526], [4.138, 10.185, 23.467], [7.637, 10.187, 23.474], [7.64, 2.128, 23.525], [4.139, 4.936, 23.472], [7.652, 1.098, 19.691], [7.63, 3.844, 19.928], [4.105, 6.42, 19.965], [9.379, 4.982, 21.518], [0.618, 6.34, 19.583], [9.388, 7.704, 21.711], [9.388, 0.982, 23.097], [5.888, 10.23, 21.513], [0.575, 1.122, 19.313], [7.505, 6.365, 19.327], [5.902, 10.415, 19.315], [0.659, 9.105, 19.812], [2.389, 6.23, 23.099], [9.143, 1.205, 17.58], [5.792, 8.845, 17.937], [9.378, 10.231, 21.513], [10.651, 10.264, 15.228], [7.637, 4.938, 23.48], [5.888, 4.982, 21.518], [5.89, 0.981, 23.098], [4.43, 3.529, 16.103], [5.834, 5.237, 19.485], [4.111, 9.145, 19.899], [4.139, 2.126, 23.524], [0.64, 3.567, 21.999], [0.746, 2.745, 17.844], [2.366, 5.219, 19.473], [2.387, 4.978, 21.516], [8.271, 1.128, 14.886], [4.141, 8.816, 21.996], [2.39, 2.452, 21.707], [5.889, 7.703, 21.713], [2.386, 10.227, 21.512], [4.067, 7.76, 18.439], [9.342, 5.238, 19.386], [0.637, 10.186, 23.464], [0.64, 7.378, 23.524], [4.169, 1.072, 19.454], [0.576, 3.398, 15.988], [0.64, 8.815, 21.995], [2.46, 9.1, 17.786], [7.639, 3.572, 22.002], [9.441, 10.398, 19.423], [7.64, 7.38, 23.527], [4.14, 3.567, 21.998], [0.627, 3.84, 19.764], [7.631, 2.552, 18.328], [0.641, 2.127, 23.524], [9.388, 6.232, 23.102], [5.891, 2.454, 21.713], [5.984, 1.367, 17.693], [7.745, 7.843, 17.795], [5.89, 6.231, 23.103], [9.389, 2.455, 21.711], [0.638, 4.936, 23.47], [2.447, 1.437, 17.65], [4.135, 2.603, 18.015], [4.174, 3.797, 19.765], [2.389, 7.701, 21.709], [2.426, 3.935, 17.906], [7.639, 8.821, 21.999], [2.127, 9.03, 15.252], [9.671, 7.696, 12.662], [5.759, 5.107, 16.164], [4.517, 0.15, 14.182], [9.233, 5.161, 15.608], [7.061, 4.098, 15.269], [6.04, 2.019, 14.685], [7.198, 6.53, 16.287], [9.552, 9.142, 17.77], [9.033, 10.463, 16.07], [0.876, 7.202, 16.04], [5.191, 6.187, 17.782], [6.124, 3.919, 17.921], [9.246, 3.819, 17.919], [6.202, 8.048, 14.417], [7.77, 9.074, 15.994], [10.29, 1.359, 13.335], [4.618, 6.195, 15.173], [2.392, 5.112, 15.704]]}, "run_times": ["melt and quench of 2 cells with the learned potential PET-MAD, 64 runs (163 atoms): 2,571 to 5,003 s each on 4 vCPUs (AMD EPYC, Intel Xeon).", "r²SCAN relaxation, 128 runs (163 atoms): 130 to 856 s each on 16 vCPUs (AMD EPYC, Intel Xeon).", "HSE06 single point, 4 runs (163 atoms): 419 to 709 s each on 16 vCPUs (AMD EPYC, Intel Xeon)."]}